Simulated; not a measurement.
{"formula": "Sc3RhGa3Si2", "space_group": "P-62m", "property": "optical response and colour of a metal", "method": {"name": "r²SCAN", "program": "dft", "known_error": "In our tests on 21 metals, its reflectance near 633 nm missed the measured one by 4 percentage points in the median, but by 19 to 28 in copper, TiN and AuAl₂, and in an earlier test by 38 in VN."}, "notes": ["The spectrum is that of independent particles, without local fields or spin–orbit coupling. The free electrons' damping isn't calculated, but taken as 0.1 eV. The transitions between bands are smeared by 0.1 eV, and their lifetimes, which would smooth peaks and dips, are left out.", "A reflectance is a flat surface's at normal incidence, and the colour is that of its mirror reflection in daylight. They and ε are means over polarisations. The film is free-standing and has that mean ε, and the sunlight is AM1.5G. The sphere is far smaller than the wavelength, and a value for a range is a mean over photon energy. The dip is the lowest clear local minimum from 390 to 750 nm, and its place is only rough.", "The lowest plasmon is taken as the first energy at which ε₁ rises through zero with an ε₂ under 2, or under 5 if that zero is sharp. The strongest peak of energy loss can lie far higher. Over 8 eV ε₁ often grazes zero, so the plasmon can be many eV wide, and another zero could have counted. Its energy hasn't been tested against measurement."], "structure": {"cell": {"a": 6.57, "c": 4.034}, "sites": [["Sc", "3f", 0.4168, 0, 0], ["Rh", "1a", 0, 0, 0], ["Ga", "3g", 0.7549, 0, 0.5], ["Si", "2d", "1/3", "2/3", 0.5]], "relaxed_in": "r²SCAN", "starting_structure": "a calculated one from the Alexandria database"}, "values": {"unscreened_plasma_energy_of_free_electrons_eV": 2.87, "least_unscreened_plasma_energy_over_polarisations_eV": 2.82, "polarisation_of_plasmon_and_onset": "none, as they are those of the mean ε", "lowest_plasmon_eV": 15.5, "interband_onset_eV": null, "reflectance_percent": {"450 nm": 55, "550 nm": 47, "633 nm": 50, "650 nm": 50}, "permittivity_at_633_nm": {"ε1": 10, "ε2": 21}, "dip_in_reflectance": {"wavelength_nm": 520, "reflectance_percent": 45}, "interband_ε2": {"0.5 eV": 34, "0.75 eV": 13, "1 eV": 21, "1.25 eV": 20, "1.5 eV": 20, "2 eV": 21, "3 eV": 20, "5 eV": 11}, "colour_CIELAB": {"L*": 75, "a*": 6, "b*": -5, "C*": 8}, "sunlight_absorbed_by_an_opaque_piece_percent": 50, "daylight_through_a_10_nm_film_percent": 23, "width_of_hyperbolic_range_eV": 0.0, "absorption_of_a_small_sphere_in_water_um2_per_um3": {"400 to 700 nm": 9.5, "700 to 1350 nm": 3.8}, "mean_interband_ε2_from_800_to_2500_nm": 20}, "ground_state": {"method": "r²SCAN", "program": "dft", "energy_above_hull_meV_per_atom": 0, "magnetic_order": "none"}, "notes_on_the_results": {"notes": ["The free electrons' plasma energy is 2.87 eV (2.8 across c and 3.0 along c). The mean ε₁ first rises through zero at 0.67 eV, but with an ε₂ of 19 that is too damped to count as a plasmon. The lowest zero that is sharp, or has little loss, is the plasmon at 15.50 eV.", "Up to 8 eV, the mean ε₂ of the transitions between bands has local peaks of 35 at 0.5 eV, 25 at 1.1 eV and 27 at 2.8 eV. It is already over 1 at 0.3 eV, the lowest energy that is looked at, so no onset is given. A clear window, in which it stays under 1 just above the plasmon, is looked for only where the plasmon lies under 5 eV.", "Between 0.5 and 5 eV, a small sphere of it in water absorbs with its most prominent peak at 2.27 eV, where its cross-section for each volume is 9.9 μm² per μm³ and ε is 4.4 + 13i for the polarisation that absorbs most. By 5 eV that cross-section has risen further, to 51. The sphere's plasmon needs ε₁ near −3.5 and a small ε₂.", "From 3.67 eV to 3.96 eV, ε₁ is negative for one polarisation and positive for another, and that is the widest of several such stretches. But to count as hyperbolic it has to be larger in size than ε₂ in both, and no such range is 0.05 eV wide. Within that stretch it comes nearest at 3.80 eV, where ε is −2.3 + 20i across c and 0.84 + 14i along c."]}, "run_times": {"this_property": ["r²SCAN single point with independent-particle optics (9 atoms, 539 k-points, 116 bands, k·p interpolation between the k-points): 65 s on 4 vCPUs (AMD EPYC)."]}}